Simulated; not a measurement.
{"material": "amorphous SiO₂/largely crystalline HfO₂ with an oxide layer of 50% Be and 50% La, at 3.6×10¹⁴ cations/cm²", "family": "thinner and thicker dipole layers between amorphous silica and largely crystalline hafnia", "design": {"dopant": "La", "codopant": "Be", "share": 50, "cations": 4}, "added_cations_1e14_per_cm2": {"Be": 1.81, "La": 1.81}, "method": "Learned potentials made this structure. NEP89 quenched the two films, and PET-MAD relaxed them, and then, with every mass set to 25 u, melted the middle of the stack at 5000 K, held it at 3200 K for 4.5 ps, cooled it to 1400 K in 9 ps and then to 100 K, and relaxed it. r²SCAN at 500 eV (PAW, Γ point, dipole correction) then relaxed it for up to 12 steps, towards 0.12 eV/Å. Atoms tagged 0 stayed where the potentials put them, and those tagged 2 moved as one body. The undoped stacks' and crystalline oxides' values were calculated beforehand in the DFT code, with the same PAW files. A threshold shift is the vacuum step of a blank, which is the same stack with a layer of HfO₂, less this stack's. The blank's layer has as many cations as this one. What HSE06 adds to the blank is taken from a blank with eight. No cell was tested for whether bonds still join the silica to the hafnia.", "check_against_measurements": "At this dose the method failed its check. With La, Al and Y, mean shifts from the blank were 0.165 V off, where predicting no shift gives 0.166, though the three came out in the measured order. From the stack with no layer, which wasn't the check's zero, they were 0.05 V off. The measured values were interpolated or scaled from other doses, and the other elements and quantities are unchecked at this one. No measured shift was compared for Be. Measured with La alone, in other stacks: −55 mV for each 10¹⁴/cm² (Suarez-Segovia et al., IEEE Electron Device Letters), and −0.35 V from a cap of unknown dose (Sato et al., VLSI Symposium 2008).", "limits": "There is no silicon channel, gate metal or fixed charge, and the layer was put at the interface by hand. The potentials have no explicit long-range electrostatics. PET-MAD's energies favour large dipoles more than r²SCAN's do, so it probably exaggerates differences between layers. The slab's free faces can set its gap. The melt's height is fixed by an assumed volume for each oxide, which the added thickness mostly repeats.", "note": "This is one small glass. Its step scatters from glass to glass by 0.6 to 1.2 V, depending on the layer, so only the mean of many is a prediction. A state's shares are as the DFT code divides it among the atoms, and another division would give other shares.", "zero_of_the_shifts": "The blank only adds HfO₂ to HfO₂, which should shift nothing, yet its vacuum step lies 0.21 ± 0.05 V from that of the stack with no layer, for an unknown cause. So the zero of these shifts is unsure by about that much, and those from the blank were mostly more negative than the measured ones.", "threshold_shift_of_all_cells_V": {"mean": -0.301, "standard_error": 0.077, "cells": 127, "mean_from_the_stack_with_no_layer": -0.089}, "r2SCAN": {"vacuum_step_hafnia_less_silica_eV": -0.671, "slab_gap_eV": 3.827, "highest_filled_state_shares": {"O": 0.93, "Si": 0.0, "Hf": 0.07, "Be": 0.0, "La": 0.0}, "lowest_empty_state_shares": {"O": 0.39, "Si": 0.01, "Hf": 0.59, "Be": 0.0, "La": 0.01}, "threshold_shift_V": -0.703, "largest_force_left_eV_per_angstrom": 0.106, "dopants": {"Be": {"effective_coordination_number": 2.85, "oxygen_bond_angstrom": 1.512, "share_of_its_oxygens_on_Si": 0.83, "share_of_its_oxygens_on_Hf": 0.17}, "La": {"effective_coordination_number": 4.56, "oxygen_bond_angstrom": 2.374, "share_of_its_oxygens_on_Si": 0.62, "share_of_its_oxygens_on_Hf": 0.5}}, "Si_O_Si_bridges": 39, "oxygens_on_one_Si": 18, "O_O_bonds": 0}, "structure_from_the_learned_potentials": {"cell_angstrom": [10.5, 10.5, 28.0], "elements": "O O O O Si O Si O O O O O Si O O Si Si Si O Si Si O O O Si O Si O O Si O O O Si O O O O O Si Si O O Si O O O O O Si Si O O O O O O Si Si O Si O O O Si Si O O Si O O Si O Hf Hf O O O O O O O O O O O O Hf O O Hf Hf O O O Hf Hf O O Hf O Hf Hf O Hf Hf Hf Hf O O Hf O Hf O O O O O O O O O O Hf O O O O Hf Hf Hf Hf O O O O Hf O Hf O O Hf O O Be La O O Be La O O O", "tags": "010011110010000101000110111100010010000011101100100010111111000110101101212112222211122112221222111211121121112222121111211121222112122222212111111111111", "positions_angstrom": [[7.958, 3.794, 7.853], [6.431, 8.595, 10.147], [5.118, 6.359, 5.553], [9.864, 5.05, 6.302], [2.894, 9.675, 9.765], [0.764, 2.776, 9.994], [3.508, 4.967, 10.617], [4.639, 6.175, 13.651], [9.252, 0.925, 8.004], [0.346, 1.408, 5.871], [5.077, 2.645, 16.567], [6.62, 9.999, 7.867], [1.799, 3.466, 8.815], [5.679, 4.941, 7.642], [5.818, 0.955, 5.694], [1.87, 7.356, 11.247], [1.825, 1.175, 6.549], [8.004, 8.28, 10.362], [1.164, 7.209, 6.76], [4.845, 2.131, 6.244], [5.746, 4.946, 6.009], [6.61, 3.288, 9.895], [7.963, 8.893, 14.424], [1.703, 10.051, 6.554], [0.972, 1.244, 10.687], [5.722, 5.247, 16.277], [0.088, 6.488, 15.039], [5.875, 3.635, 14.185], [5.318, 7.782, 7.882], [0.31, 5.913, 7.334], [3.46, 8.271, 6.208], [3.133, 4.312, 12.072], [8.858, 8.914, 9.033], [5.643, 9.071, 8.816], [2.724, 8.755, 11.083], [2.117, 8.838, 8.633], [7.311, 4.863, 5.544], [4.976, 3.59, 5.492], [1.847, 2.175, 7.837], [2.095, 8.552, 7.034], [9.87, 6.407, 9.982], [1.928, 6.912, 12.779], [7.714, 0.737, 10.118], [9.296, 1.217, 6.375], [10.278, 5.005, 10.548], [3.193, 3.806, 9.501], [4.357, 10.012, 9.134], [9.771, 6.56, 8.359], [8.289, 6.68, 10.395], [6.4, 3.652, 8.326], [5.002, 7.804, 6.282], [8.697, 2.614, 5.798], [0.348, 7.524, 10.661], [8.28, 0.032, 5.825], [10.272, 0.271, 10.274], [6.5, 2.202, 12.131], [5.025, 5.427, 10.581], [8.986, 0.065, 9.315], [8.393, 7.853, 13.254], [1.167, 2.524, 15.351], [6.719, 10.214, 6.229], [3.318, 1.574, 5.971], [5.481, 2.404, 7.754], [1.024, 1.474, 12.26], [7.434, 2.18, 10.84], [8.514, 4.124, 6.356], [2.339, 0.651, 10.104], [6.064, 8.851, 5.605], [8.256, 10.272, 15.262], [0.977, 7.734, 15.424], [1.253, 4.799, 8.066], [5.016, 3.944, 15.542], [6.247, 2.49, 20.684], [8.644, 2.682, 18.463], [7.712, 2.487, 22.076], [2.546, 6.228, 10.29], [3.452, 4.223, 15.298], [0.994, 5.99, 20.687], [0.994, 9.494, 20.684], [0.997, 2.493, 20.694], [8.97, 9.503, 20.486], [3.758, 7.744, 22.443], [1.929, 5.462, 17.763], [10.002, 7.839, 18.837], [9.608, 6.912, 13.805], [6.564, 4.236, 22.506], [3.721, 9.504, 20.487], [2.459, 8.872, 16.052], [8.986, 0.864, 14.313], [3.756, 4.242, 22.453], [5.134, 7.738, 20.977], [7.716, 5.987, 22.075], [8.526, 8.72, 11.862], [1.319, 7.743, 22.496], [8.972, 2.491, 20.494], [5.128, 0.74, 20.976], [9.204, 6.096, 18.316], [10.199, 4.277, 18.775], [9.258, 9.838, 16.456], [10.378, 0.743, 20.978], [4.703, 1.335, 14.016], [1.121, 1.133, 17.063], [0.892, 4.152, 16.761], [6.569, 7.738, 22.502], [6.103, 5.729, 18.183], [0.404, 1.257, 14.097], [7.716, 9.492, 22.073], [3.993, 2.428, 18.373], [6.8, 0.144, 15.826], [4.236, 9.321, 15.138], [2.466, 5.99, 22.073], [6.244, 9.489, 20.687], [2.465, 2.491, 22.081], [9.004, 4.242, 22.45], [2.007, 2.733, 17.874], [1.312, 0.74, 22.505], [9.916, 2.512, 16.971], [4.989, 7.31, 18.787], [9.859, 5.786, 16.386], [4.904, 4.208, 18.864], [9.003, 0.74, 22.451], [1.016, 5.163, 14.769], [7.115, 6.898, 13.189], [4.872, 0.638, 15.745], [6.561, 0.74, 22.502], [7.876, 0.851, 18.474], [3.754, 0.743, 22.449], [1.316, 4.244, 22.508], [10.381, 7.743, 20.974], [9.02, 9.745, 18.404], [2.861, 5.367, 13.702], [10.38, 4.24, 20.982], [2.095, 8.655, 17.963], [8.971, 5.993, 20.49], [9.008, 7.744, 22.443], [3.724, 5.988, 20.49], [2.465, 9.495, 22.071], [3.721, 2.495, 20.495], [5.128, 4.236, 20.981], [7.672, 4.437, 18.362], [6.245, 5.986, 20.691], [3.011, 6.974, 18.35], [4.98, 0.908, 18.88], [0.034, 0.516, 18.732], [9.994, 3.58, 10.623], [5.654, 7.497, 15.123], [3.602, 7.181, 16.439], [1.146, 10.412, 15.295], [5.699, 2.261, 13.411], [6.413, 4.984, 12.173], [7.56, 7.067, 17.75], [8.837, 2.865, 11.221], [3.084, 0.58, 16.871]]}, "structure_after_r2SCAN": {"cell_angstrom": [10.5, 10.5, 28.0], "elements": "O O O O Si O Si O O O O O Si O O Si Si Si O Si Si O O O Si O Si O O Si O O O Si O O O O O Si Si O O Si O O O O O Si Si O O O O O O Si Si O Si O O O Si Si O O Si O O Si O Hf Hf O O O O O O O O O O O O Hf O O Hf Hf O O O Hf Hf O O Hf O Hf Hf O Hf Hf Hf Hf O O Hf O Hf O O O O O O O O O O Hf O O O O Hf Hf Hf Hf O O O O Hf O Hf O O Hf O O Be La O O Be La O O O", "tags": "010011110010000101000110111100010010000011101100100010111111000110101101212112222211122112221222111211121121112222121111211121222112122222212111111111111", "positions_angstrom": [[7.958, 3.794, 7.853], [6.428, 8.606, 10.148], [5.118, 6.359, 5.553], [9.864, 5.05, 6.302], [2.892, 9.695, 9.757], [0.765, 2.791, 9.994], [3.543, 5.028, 10.556], [4.613, 6.398, 13.584], [9.252, 0.925, 8.004], [0.346, 1.408, 5.871], [5.126, 2.916, 16.559], [6.62, 9.999, 7.867], [1.799, 3.466, 8.815], [5.679, 4.941, 7.642], [5.818, 0.955, 5.694], [1.859, 7.391, 11.199], [1.825, 1.175, 6.549], [8.004, 8.301, 10.352], [1.164, 7.209, 6.76], [4.845, 2.131, 6.244], [5.746, 4.946, 6.009], [6.605, 3.31, 9.895], [7.927, 9.122, 14.333], [1.703, 10.051, 6.554], [0.975, 1.256, 10.689], [5.782, 5.516, 16.221], [0.184, 6.77, 15.035], [5.89, 3.85, 14.154], [5.318, 7.782, 7.882], [0.31, 5.913, 7.334], [3.46, 8.271, 6.208], [3.258, 4.408, 12.046], [8.858, 8.914, 9.033], [5.643, 9.071, 8.816], [2.727, 8.781, 11.073], [2.117, 8.838, 8.633], [7.311, 4.863, 5.544], [4.976, 3.59, 5.492], [1.847, 2.175, 7.837], [2.095, 8.552, 7.034], [9.866, 6.425, 9.984], [1.878, 6.954, 12.725], [7.715, 0.775, 10.131], [9.296, 1.217, 6.375], [10.286, 5.033, 10.562], [3.194, 3.828, 9.488], [4.357, 10.012, 9.134], [9.771, 6.56, 8.359], [8.286, 6.7, 10.399], [6.4, 3.652, 8.326], [5.002, 7.804, 6.282], [8.697, 2.614, 5.798], [0.341, 7.564, 10.616], [8.28, 0.032, 5.825], [10.281, 0.281, 10.264], [6.5, 2.282, 12.159], [5.048, 5.518, 10.453], [8.975, 0.08, 9.328], [8.412, 8.013, 13.251], [1.168, 2.779, 15.323], [6.719, 10.214, 6.229], [3.318, 1.574, 5.971], [5.481, 2.404, 7.754], [1.037, 1.492, 12.256], [7.429, 2.225, 10.866], [8.514, 4.124, 6.356], [2.337, 0.672, 10.082], [6.064, 8.851, 5.605], [8.231, 10.469, 15.226], [1.136, 7.989, 15.355], [1.253, 4.799, 8.066], [5.067, 4.203, 15.529], [6.269, 2.856, 20.681], [8.666, 3.043, 18.466], [7.734, 2.854, 22.074], [2.538, 6.262, 10.243], [3.498, 4.479, 15.302], [1.016, 6.356, 20.684], [1.016, 9.861, 20.681], [1.018, 2.86, 20.691], [8.992, 9.87, 20.483], [3.78, 8.11, 22.44], [2.006, 5.748, 17.758], [9.978, 8.189, 18.844], [9.685, 7.189, 13.819], [6.586, 4.602, 22.503], [3.743, 9.871, 20.484], [2.514, 9.147, 16.148], [9.019, 1.073, 14.336], [3.778, 4.608, 22.451], [5.156, 8.105, 20.974], [7.738, 6.353, 22.073], [8.538, 8.797, 11.815], [1.341, 8.109, 22.493], [8.994, 2.857, 20.492], [5.15, 1.107, 20.973], [9.209, 6.452, 18.299], [10.227, 4.638, 18.762], [9.158, 9.986, 16.45], [10.4, 1.109, 20.976], [4.599, 1.626, 14.034], [1.148, 1.449, 17.085], [0.932, 4.463, 16.77], [6.591, 8.104, 22.499], [6.122, 6.074, 18.135], [0.433, 1.452, 14.124], [7.738, 9.858, 22.07], [4.038, 2.778, 18.379], [6.765, 0.385, 15.726], [4.215, 9.598, 15.112], [2.488, 6.356, 22.07], [6.265, 9.856, 20.684], [2.487, 2.858, 22.078], [9.026, 4.608, 22.447], [2.063, 3.044, 17.846], [1.334, 1.106, 22.502], [9.964, 2.836, 17.001], [5.056, 7.655, 18.824], [9.944, 6.144, 16.397], [4.918, 4.569, 18.85], [9.025, 1.106, 22.448], [1.058, 5.407, 14.776], [7.182, 6.995, 13.216], [4.847, 0.91, 15.744], [6.583, 1.107, 22.499], [7.9, 1.225, 18.432], [3.776, 1.109, 22.447], [1.338, 4.61, 22.505], [10.403, 8.109, 20.971], [9.002, 10.086, 18.406], [2.889, 5.492, 13.653], [10.402, 4.606, 20.979], [2.094, 8.868, 18.044], [8.993, 6.359, 20.487], [9.03, 8.11, 22.44], [3.746, 6.354, 20.487], [2.487, 9.861, 22.068], [3.743, 2.861, 20.492], [5.15, 4.603, 20.978], [7.688, 4.8, 18.394], [6.267, 6.352, 20.688], [3.062, 7.235, 18.435], [5.008, 1.255, 18.879], [0.043, 0.832, 18.715], [10.01, 3.601, 10.629], [5.638, 7.776, 15.051], [3.728, 7.499, 16.544], [1.111, 10.657, 15.39], [5.658, 2.464, 13.404], [6.378, 5.146, 12.139], [7.569, 7.379, 17.65], [8.847, 2.896, 11.21], [3.098, 0.807, 16.902]]}, "run_times": ["melt and quench of 2 cells with the learned potential PET-MAD, 64 runs (153 atoms): 1,815 to 4,744 s each on 4 vCPUs (AMD EPYC, Intel Xeon).", "r²SCAN relaxation, 127 runs (153 atoms): 96 to 649 s each on 16 vCPUs (AMD EPYC, Intel Xeon).", "HSE06 single point, 4 runs (153 atoms): 370 to 755 s each on 16 vCPUs (AMD EPYC, Intel Xeon)."]}